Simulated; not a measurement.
{"formula": "Cs3Ag2PdBr9", "space_group": "P-3m1", "property": "relaxed structure and formation energy", "method": {"name": "r²SCAN+rVV10", "program": "dft"}, "notes": ["A learned potential took the relaxation's first steps, and DFT finished it. No distortion of lower symmetry was looked for, except any that an order of spins or orbitals brings, so the crystal may be unstable against one.", "The hull is built from a list of measured and predicted phases of these elements, in the same method. Most of those were relaxed by a learned potential and then loosely by DFT, which in a few left the potential's cell as it was.", "In our tests the cohesive energies of 22 transition metals missed by 0.4 eV per atom on average, and a compound carries its elements' errors in proportion.", "The states at the Fermi level are averaged over about 0.1 eV.", "A label such as Cs1 counts that element's sites, in the structure's order.", "The formation energy is relative to bcc Cs, fcc Ag, fcc Pd (ferromagnetic in r²SCAN+rVV10, unlike the real metal; the moments lower that metal by about 10 meV per Pd atom) and solid Br₂.", "Our list of phases has no other structure of this formula, so none was compared."], "caution": "Some of these results are doubtful; see the notes after them.", "structure": {"cell": {"a": 7.558, "c": 9.212}, "sites": [["Cs", "1a", 0, 0, 0], ["Cs", "2d", "1/3", "2/3", 0.3276], ["Ag", "2d", "1/3", "2/3", 0.8289], ["Pd", "1b", 0, 0, 0.5], ["Br", "3e", 0.5, 0, 0], ["Br", "6i", 0.1604, 0.8396, 0.6594]], "relaxed_in": "r²SCAN+rVV10", "before_relaxation": {"source": "a calculated one from the Alexandria database", "space_group": "P-3m1", "cell": {"a": 7.739, "c": 9.389}, "sites": [["Cs", "1a", 0, 0, 0], ["Cs", "2d", "1/3", "2/3", 0.3267], ["Ag", "2d", "1/3", "2/3", 0.8304], ["Pd", "1b", 0, 0, 0.5], ["Br", "3e", 0.5, 0, 0], ["Br", "6i", 0.159, 0.841, 0.6582]]}}, "values": {"formation_energy_eV_per_atom": -1.127, "energy_above_hull_meV_per_atom": 9, "cohesive_energy_eV_per_atom": 2.89, "band_gap_eV": 0.0, "states_at_fermi_level_per_eV_per_atom": 0.24, "unenhanced_sommerfeld_coefficient_mJ_per_K2_per_mol_of_atoms": 0.56, "density_g_per_cm3": 5.25, "volume_Å3_per_atom": 30.38, "magnetic_order": "none", "dimensions_of_bonding": 3, "is_polar": false, "nearest_neighbours_Å": {"Pd–Br": 2.56, "Ag–Br": 2.69, "Cs–Br": 3.72}, "neighbours": {"Cs1": "12 Br at 3.78 Å [CsBr₁₂ cuboctahedron]", "Cs2": "12 Br (3 at 3.72, 6 at 3.78 and 3 at 3.80 Å) [CsBr₁₂ cuboctahedron]", "Ag": "6 Br (3 at 2.69 and 3 at 2.75 Å) [AgBr₆ octahedron]", "Pd": "6 Br at 2.56 Å [PdBr₆ octahedron]", "Br1": "2 Ag at 2.69 Å (180° apart) and 4 Cs (2 at 3.72 and 2 at 3.78 Å)", "Br2": "1 Pd at 2.56 Å, 1 Ag at 2.75 Å (Pd–Br–Ag 180°) and 4 Cs (3 at 3.78 and 1 at 3.80 Å)"}, "lowest_mixture_of_other_formulas": [{"formula": "Cs4Ag3PdBr12", "space_group": "Im-3m", "share_of_atoms": 0.667, "formation_energy_eV_per_atom": -1.138, "structure_is_from": "Alexandria"}, {"formula": "Cs2AgPdBr6", "space_group": "Fm-3m", "share_of_atoms": 0.333, "formation_energy_eV_per_atom": -1.133, "structure_is_from": "Alexandria"}], "energy_above_that_mixture_meV_per_atom": 9}, "notes_on_the_results": {"notes": ["Through its 6 Br, Ag shares corners with 3 Ag (Ag–Br–Ag 180°) and 3 Pd. Through its 6 Br, Pd shares corners with 6 Ag. That count leaves out Cs.", "The relaxed crystal is itself among the listed phases, one from Alexandria.", "No lower state came from starting with parallel or opposed spins. The first, coarse run had moments, which died in the relaxation.", "In our runs, under 1% of the halogen-rich crystals that began from a measured structure were metals without moments. So the real crystal may distort, split its valences or take moments, and have a gap, though HSE06 seldom opened one in such a metal's own structure."], "on_the_method": {"known_error": "On compounds with a large volume per atom in our tests, it missed measured formation enthalpies by 0.06 eV per atom and volumes by 1.7% on average. Its competing phases and elements may have used any of our builds. Put on one zero, their energies agreed within 0.13 meV per atom in nine of ten, but about one magnetic run in fifty ended in another state."}}, "run_times": {"relaxation_and_ground_state": ["The learned potential PET-MAD, first guess at the structure, which DFT may not use (15 atoms): 10 s on 4 vCPUs (AMD EPYC).", "r²SCAN+rVV10 single point, 2 runs (15 atoms): 17 s (18 k-points, spin-polarised) and 26 s (4×4×4 k-mesh, light settings) on 4 vCPUs (Intel Xeon).", "r²SCAN+rVV10 single point, 12 runs: from 9 s to 39 s (both of those: 30 atoms, 32 k-points, spin-polarised, light settings) on 16 vCPUs, summing to 3.9 min.", "r²SCAN+rVV10 relaxation, 2 runs (15 atoms, 100 k-points, spin-polarised, 5 steps): 12 to 24 s each on 16 vCPUs.", "r²SCAN+rVV10 single point with band energies, 4 runs (15 atoms, 135 k-points): from 8 s (bands at 74 k-points) to 27 s (bands at 84 k-points) on 16 vCPUs, summing to 67 s.", "Together these used 93 vCPU-minutes."]}}